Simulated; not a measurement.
{"formula": "CaPdAs", "space_group": "P-6m2", "property": "plasma frequency and Fermi velocity", "method": {"name": "r²SCAN", "program": "The DFT code and BoltzTraP2 26.3.1", "known_error": "In our tests on 28 metals, its plasma frequencies missed the measured ones by 13% in the median and were mostly too high, most of all in the magnets Fe and FeSn, at 1.7 and 2.6 times the measured."}, "notes": ["BoltzTraP2 interpolated the bands from 270 irreducible k-points. The sums over the Fermi surface are at 300 K, without spin–orbit coupling. The plasma frequency is Drude's, unscreened. All electrons are taken to have one mean free path λ, which isn't calculated. Correlations that make electrons heavier are left out."], "values": {"plasma_frequency_eV": 5.24, "rms_fermi_velocity_1e5_m_per_s": 7.29, "resistivity_times_mean_free_path_1e-16_ohm_m2": 13.7, "lowest_plasma_frequency_eV": 3.49, "highest_plasma_frequency_eV": 5.92, "resistivity_times_mean_free_path_along_best_axis_1e-16_ohm_m2": 11.7, "resistivity_times_mean_free_path_along_worst_axis_1e-16_ohm_m2": 20.7}, "structure": {"cell": {"a": 4.248, "c": 4.073}, "sites": [["Ca", "1a", 0, 0, 0], ["Pd", "1d", "1/3", "2/3", 0.5], ["As", "1f", "2/3", "1/3", 0.5]], "relaxed_in": "r²SCAN", "starting_structure": "a calculated one from the Alexandria database"}, "ground_state": {"method": "r²SCAN", "program": "dft", "energy_above_hull_meV_per_atom": 0, "magnetic_order": "none"}, "notes_on_the_results": {"notes": ["The plasma frequency is 5.92 eV in the ab plane and 3.49 along c, with a root mean square of 5.24. On their own k-mesh, these sums have 0.42 states per eV and atom at the Fermi level.", "The resistivity times λ is 11.7 × 10⁻¹⁶ Ω m² in the ab plane and 20.7 along c, with a harmonic mean of 13.7."]}, "run_times": {"this_property": ["r²SCAN single point with band energies, 3 runs (3 atoms, 810 k-points): from 20 s (bands at 112 k-points) to 26 s (bands at 320 k-points) on 4 vCPUs (Intel Xeon), summing to 66 s.", "BoltzTraP2, band interpolation and Boltzmann transport, 2 runs (3 atoms, 2 bands): 6 s (270 irreducible k-points) and 7 s (112 irreducible k-points) on 4 vCPUs (AMD EPYC).", "Together these used 5.3 vCPU-minutes."]}}